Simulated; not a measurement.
{"formula": "C11H18BNO5", "space_group": "P2_1", "property": "electric field gradients and quadrupole couplings", "method": {"name": "r²SCAN+rVV10", "program": "dft", "known_error": "In our tests on 74 crystals, 83 quadrupole couplings of various elements lay typically 10% from the measured ones, and within 25% four times in five, though small ones can be far off."}, "notes": ["The gradients are for atoms at rest. Vzz is the tensor's principal value of largest size. A coupling is the size of eQVzz/h, for the isotope's tabulated quadrupole moment Q (Stone, IAEA, INDC(NDS)-0833, 2021). A site's number counts its element's sites in the structure's order.", "Our tests had no ²H, and no ¹⁴N in a molecule. Where water or a CH₃, NH₃ or NH₄ group turns, a measured coupling is an average, and can be far smaller.", "The remaining notes are on the crystal's structure and ground state.", "In a crystal of molecules, the gap in r²SCAN+rVV10 was typically 35 to 45% narrower than by G₀W₀ in our tests."], "caution": "Some of these results are doubtful; see the notes after them.", "values": {"sites": {"C1": {"Vzz_1e21_V_per_m2": 3.64, "asymmetry": 0.19}, "C2": {"Vzz_1e21_V_per_m2": 1.43, "asymmetry": 0.51}, "C3": {"Vzz_1e21_V_per_m2": 1.17, "asymmetry": 0.85}, "C4": {"Vzz_1e21_V_per_m2": 3.94, "asymmetry": 0.29}, "C5": {"Vzz_1e21_V_per_m2": 2.96, "asymmetry": 0.16}, "C6": {"Vzz_1e21_V_per_m2": 3.92, "asymmetry": 0.12}, "C7": {"Vzz_1e21_V_per_m2": 3.08, "asymmetry": 0.22}, "C8": {"Vzz_1e21_V_per_m2": 3.24, "asymmetry": 0.14}, "C9": {"Vzz_1e21_V_per_m2": 3.26, "asymmetry": 0.05}, "C10": {"Vzz_1e21_V_per_m2": 3.62, "asymmetry": 0.45}, "C11": {"Vzz_1e21_V_per_m2": 3.37, "asymmetry": 0.12}, "H1": {"Vzz_1e21_V_per_m2": 2.69, "asymmetry": 0.03, "isotope": "2H", "quadrupole_coupling_size_MHz": 0.186, "highest_NQR_line_MHz": 0.141}, "H2": {"Vzz_1e21_V_per_m2": 2.46, "asymmetry": 0.04, "isotope": "2H", "quadrupole_coupling_size_MHz": 0.17, "highest_NQR_line_MHz": 0.129}, "H3": {"Vzz_1e21_V_per_m2": 2.69, "asymmetry": 0.05, "isotope": "2H", "quadrupole_coupling_size_MHz": 0.186, "highest_NQR_line_MHz": 0.141}, "H4": {"Vzz_1e21_V_per_m2": 2.9, "asymmetry": 0.06, "isotope": "2H", "quadrupole_coupling_size_MHz": 0.201, "highest_NQR_line_MHz": 0.154}, "H5": {"Vzz_1e21_V_per_m2": 2.78, "asymmetry": 0.02, "isotope": "2H", "quadrupole_coupling_size_MHz": 0.192, "highest_NQR_line_MHz": 0.145}, "H6": {"Vzz_1e21_V_per_m2": 2.69, "asymmetry": 0.07, "isotope": "2H", "quadrupole_coupling_size_MHz": 0.186, "highest_NQR_line_MHz": 0.143}, "H7": {"Vzz_1e21_V_per_m2": 2.8, "asymmetry": 0.02, "isotope": "2H", "quadrupole_coupling_size_MHz": 0.193, "highest_NQR_line_MHz": 0.146}, "H8": {"Vzz_1e21_V_per_m2": 2.88, "asymmetry": 0.05, "isotope": "2H", "quadrupole_coupling_size_MHz": 0.199, "highest_NQR_line_MHz": 0.152}, "H9": {"Vzz_1e21_V_per_m2": 2.86, "asymmetry": 0.04, "isotope": "2H", "quadrupole_coupling_size_MHz": 0.197, "highest_NQR_line_MHz": 0.15}, "H10": {"Vzz_1e21_V_per_m2": 2.72, "asymmetry": 0.06, "isotope": "2H", "quadrupole_coupling_size_MHz": 0.188, "highest_NQR_line_MHz": 0.144}, "H11": {"Vzz_1e21_V_per_m2": 3.43, "asymmetry": 0.08, "isotope": "2H", "quadrupole_coupling_size_MHz": 0.237, "highest_NQR_line_MHz": 0.182}, "H12": {"Vzz_1e21_V_per_m2": 2.87, "asymmetry": 0.05, "isotope": "2H", "quadrupole_coupling_size_MHz": 0.198, "highest_NQR_line_MHz": 0.151}, "H13": {"Vzz_1e21_V_per_m2": 2.67, "asymmetry": 0.06, "isotope": "2H", "quadrupole_coupling_size_MHz": 0.185, "highest_NQR_line_MHz": 0.141}, "H14": {"Vzz_1e21_V_per_m2": 3.13, "asymmetry": 0.13, "isotope": "2H", "quadrupole_coupling_size_MHz": 0.216, "highest_NQR_line_MHz": 0.169}, "H15": {"Vzz_1e21_V_per_m2": 2.85, "asymmetry": 0.05, "isotope": "2H", "quadrupole_coupling_size_MHz": 0.197, "highest_NQR_line_MHz": 0.15}, "H16": {"Vzz_1e21_V_per_m2": 2.91, "asymmetry": 0.05, "isotope": "2H", "quadrupole_coupling_size_MHz": 0.201, "highest_NQR_line_MHz": 0.153}, "H17": {"Vzz_1e21_V_per_m2": 3.28, "asymmetry": 0.06, "isotope": "2H", "quadrupole_coupling_size_MHz": 0.227, "highest_NQR_line_MHz": 0.174}, "H18": {"Vzz_1e21_V_per_m2": 3.52, "asymmetry": 0.1, "isotope": "2H", "quadrupole_coupling_size_MHz": 0.243, "highest_NQR_line_MHz": 0.189}, "B": {"Vzz_1e21_V_per_m2": 3.04, "asymmetry": 0.43, "Vzz_axis": "at 89° to its shortest bond (to O)", "isotope": "11B", "quadrupole_coupling_size_MHz": 2.98, "highest_NQR_line_MHz": 1.54}, "O1": {"Vzz_1e21_V_per_m2": -12.5, "asymmetry": 0.62, "isotope": "17O", "quadrupole_coupling_size_MHz": 7.74, "highest_NQR_line_MHz": 2.18}, "O2": {"Vzz_1e21_V_per_m2": -11.8, "asymmetry": 0.64, "isotope": "17O", "quadrupole_coupling_size_MHz": 7.32, "highest_NQR_line_MHz": 2.06}, "O3": {"Vzz_1e21_V_per_m2": 10.2, "asymmetry": 0.15, "isotope": "17O", "quadrupole_coupling_size_MHz": 6.32, "highest_NQR_line_MHz": 1.89}, "O4": {"Vzz_1e21_V_per_m2": -12.2, "asymmetry": 0.89, "isotope": "17O", "quadrupole_coupling_size_MHz": 7.56, "highest_NQR_line_MHz": 2.04}, "O5": {"Vzz_1e21_V_per_m2": 10.1, "asymmetry": 0.1, "isotope": "17O", "quadrupole_coupling_size_MHz": 6.28, "highest_NQR_line_MHz": 1.88}, "N": {"Vzz_1e21_V_per_m2": 2.55, "asymmetry": 0.92, "isotope": "14N", "quadrupole_coupling_size_MHz": 1.26, "highest_NQR_line_MHz": 1.23}}}, "structure": {"cell": {"a": 7.394, "b": 5.794, "c": 14.564, "beta": 103.79}, "sites": [["C", "2a", 0.0076, 0, 0.3676], ["C", "2a", -0.0073, 0.4495, 0.7366], ["C", "2a", 0.0719, 0.1755, 0.2273], ["C", "2a", 0.0864, 0.7976, 0.4308], ["C", "2a", 0.1802, 0.4385, 0.0091], ["C", "2a", 0.215, 0.2636, 0.3127], ["C", "2a", 0.2376, 0.2226, 0.985], ["C", "2a", 0.2763, 0.5465, 0.0916], ["C", "2a", 0.3908, 0.1153, 0.0435], ["C", "2a", 0.4331, 0.4437, 0.1507], ["C", "2a", 0.4875, 0.2262, 0.1251], ["H", "2a", 0.0441, 0.797, 0.7925], ["H", "2a", 0.0527, 0.3516, 0.4065], ["H", "2a", 0.1077, 0.8131, 0.2597], ["H", "2a", 0.0602, 0.5223, 0.9642], ["H", "2a", 0.1341, 0.1505, 0.1674], ["H", "2a", 0.1313, 0.5423, 0.6242], ["H", "2a", 0.13, 0.3938, 0.7761], ["H", "2a", 0.1626, 0.1367, 0.9209], ["H", "2a", 0.2277, 0.1853, 0.4555], ["H", "2a", 0.2441, 0.4479, 0.3129], ["H", "2a", 0.2221, 0.0456, 0.6542], ["H", "2a", 0.2311, 0.7148, 0.1103], ["H", "2a", 0.3453, 0.1675, 0.3232], ["H", "2a", 0.3487, 0.5481, 0.5247], ["H", "2a", 0.4353, -0.0528, 0.0251], ["H", "2a", 0.3929, 0.6422, 0.8295], ["H", "2a", 0.4616, 0.3169, 0.6648], ["H", "2a", 0.4732, 0.8911, 0.4657], ["B", "2a", 0.4559, 0.0635, 0.7567], ["O", "2a", 0.0211, 0.1281, 0.5713], ["O", "2a", 0.2524, 0.8064, 0.4778], ["O", "2a", 0.2952, 0.96, 0.7085], ["O", "2a", 0.4019, 0.3954, 0.5459], ["O", "2a", 0.4738, 0.7617, 0.2721], ["N", "2a", 0.1283, 0.2092, 0.3934]], "relaxed_in": "r²SCAN+rVV10", "starting_structure": "a measured one from the Crystallography Open Database"}, "ground_state": {"method": "r²SCAN+rVV10", "program": "dft", "energy_above_hull_meV_per_atom": 129, "magnetic_order": "none"}, "notes_on_the_results": {"notes": ["By Löwdin's projections, B's p orbital along the axis of Vzz holds 0.50 electrons, and the two across it 0.66 each on average. These counts move charge from anions to cations, so they compare only between sites with like neighbours, and to about 0.03 electron. In our tests an imbalance of under 0.2 electron followed the gradient poorly.", "Where the asymmetry is near 1, Vzz's sign and axis say little.", "The remaining notes are on the crystal's structure and ground state.", "Its volume ends 7% smaller than in the measured structure from which it began. The calculation leaves out thermal and zero-point expansion."]}, "run_times": {"this_property": ["r²SCAN+rVV10 single point with electric field gradients (72 atoms, 64 k-points): 26 s on 16 vCPUs (AMD EPYC).", "r²SCAN+rVV10 single point (72 atoms, 64 k-points): 47 s on 16 vCPUs (AMD EPYC).", "Together these used 19 vCPU-minutes."]}}